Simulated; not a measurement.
{"formula": "BaAu4Ga", "space_group": "C2/m", "property": "Bader charges", "method": {"name": "r²SCAN, with Bader's analysis of the density", "program": "our DFT code", "known_error": "In our tests on over 100 crystals, our DFT code's and VASP's mean charges of an element differed by 0.01 e in the median, and by about 0.3 e at most, in perchlorates, where our DFT code's match a calculation with all the electrons."}, "notes": ["A Bader charge is not an oxidation state: in a salt it's usually smaller, and in an alloy it also counts how the atoms share the space.", "Our own script averages the atoms' charges, and gives any maximum of the density on a bond between two like atoms of a non-metal or metalloid to those atoms.", "Electrons between the atoms, as in an electride, count as an atom's unless the density has a maximum there.", "The values leave out spin–orbit coupling."], "values": {"mean_charges_e": {"Ba": 1.39, "Au": -0.49, "Ga": 0.56}, "mean_basin_volumes_Å3": {"Ba": 25.3, "Au": 23.6, "Ga": 15.2}}, "structure": {"cell": {"a": 10.578, "b": 7.329, "c": 7.382, "beta": 109.63}, "sites": [["Ba", "4i", 0.1732, 0, 0.7835], ["Au", "4g", 0, 0.2935, 0], ["Au", "4i", 0.1678, 0, 0.227], ["Au", "8j", 0.1126, 0.2959, 0.4264], ["Ga", "4i", 0.41, 0, 0.2486]], "relaxed_in": "r²SCAN", "starting_structure": "a calculated one from the Alexandria database"}, "ground_state": {"method": "r²SCAN", "program": "our DFT code", "energy_above_hull_meV_per_atom": 60, "magnetic_order": "none"}, "run_times": {"this_property": ["Our DFT code, r²SCAN single point with Bader charges (12 atoms, 384 k-points): 19 s on 16 vCPUs (AMD EPYC)."]}}